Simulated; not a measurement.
{"formula": "SrMg2PtZn", "space_group": "I4mm", "property": "relaxed structure and formation energy", "method": {"name": "r²SCAN", "program": "our DFT code", "known_error": "On alloys and other crystals with few anions or none in our tests, it missed measured formation enthalpies by 0.05 eV per atom and volumes by 1.5% on average. Its competing phases and elements may have used any of our builds. Put on one zero, their energies agreed within 0.13 meV per atom in nine of ten, but about one magnetic run in fifty ended in another state."}, "notes": ["A learned potential took the relaxation's first steps, and DFT finished it. No distortion of lower symmetry was looked for, except any that an order of spins or orbitals brings, so the crystal may be unstable against one.", "The values with spin–orbit coupling rest on a further run, with no atom moved. All the others leave it out. In our tests on six compounds, our DFT code and VASP differed by 0.01 eV per atom on average in the coupling's effect on the formation energy.", "The hull is built from a list of measured and predicted phases of these elements, in the same method. Most of those were relaxed by a learned potential and then loosely by DFT, which in a few left the potential's cell as it was.", "In our tests the cohesive energies of 22 transition metals missed by 0.4 eV per atom on average, and a compound carries its elements' errors in proportion.", "The states at the Fermi level are averaged over about 0.1 eV.", "The formation energy is relative to fcc Sr (ferromagnetic in r²SCAN, unlike the real metal; the moments lower that metal by about 8 meV per Sr atom), hcp Mg, fcc Pt and hcp Zn.", "Our list of phases has no other structure of this formula, so none was compared."], "structure": {"cell": {"a": 4.374, "c": 11.944}, "sites": [["Sr", "2a", 0, 0, 0], ["Mg", "4b", 0, 0.5, 0.2365], ["Pt", "2a", 0, 0, 0.6051], ["Zn", "2a", 0, 0, 0.3936]], "relaxed_in": "r²SCAN", "before_relaxation": {"source": "a calculated one from the Open Quantum Materials Database", "space_group": "I4mm", "cell": {"a": 4.389, "c": 12.081}, "sites": [["Sr", "2a", 0, 0, 0], ["Mg", "4b", 0, 0.5, 0.2358], ["Pt", "2a", 0, 0, 0.6052], ["Zn", "2a", 0, 0, 0.3926]]}}, "values": {"formation_energy_eV_per_atom": -0.532, "energy_above_hull_meV_per_atom": 34, "cohesive_energy_eV_per_atom": 3.01, "band_gap_eV": 0.0, "states_at_fermi_level_per_eV_per_atom": 0.44, "unenhanced_sommerfeld_coefficient_mJ_per_K2_per_mol_of_atoms": 1.04, "density_g_per_cm3": 5.77, "volume_Å3_per_atom": 22.85, "magnetic_order": "none", "formation_energy_with_spin_orbit_eV_per_atom": -0.514, "band_gap_with_spin_orbit_eV": 0.0, "states_at_fermi_level_with_spin_orbit_per_eV_per_atom": 0.44, "dimensions_of_bonding": 3, "is_polar": true, "nearest_neighbours_Å": {"Pt–Zn": 2.53, "Mg–Pt": 2.69, "Sr–Pt": 3.34}, "neighbours": {"Sr": "4 Pt at 3.34 Å, 4 Zn at 3.34 Å and 8 Mg (4 at 3.57 and 4 at 3.83 Å)", "Mg": "2 Pt at 2.69 Å, 2 Zn at 2.88 Å, 4 Mg at 3.09 Å and 4 Sr (2 at 3.57 and 2 at 3.83 Å)", "Pt": "1 Zn at 2.53 Å, 4 Mg at 2.69 Å and 4 Sr at 3.34 Å", "Zn": "1 Pt at 2.53 Å, 4 Mg at 2.88 Å and 4 Sr at 3.34 Å"}, "lowest_mixture_of_other_formulas": [{"formula": "SrMg2Pt", "space_group": "Cmcm", "share_of_atoms": 0.48, "formation_energy_eV_per_atom": -0.644, "structure_is_by_analogy": true}, {"formula": "SrZn5", "space_group": "Pnma", "share_of_atoms": 0.24, "formation_energy_eV_per_atom": -0.26, "structure_is_from": "the Materials Project"}, {"formula": "Mg3Pt", "space_group": "P6_3cm", "share_of_atoms": 0.16, "formation_energy_eV_per_atom": -0.62, "structure_is_from": "the Materials Project"}, {"formula": "SrMgPt", "space_group": "P4/nmm", "share_of_atoms": 0.12, "formation_energy_eV_per_atom": -0.798, "structure_is_from": "OQMD"}], "energy_above_that_mixture_meV_per_atom": 34}, "notes_on_the_results": {"notes": ["No lower state came from starting with parallel spins."]}, "run_times": {"relaxation_and_ground_state": ["The learned potential PET-MAD, first guess at the structure, which DFT may not use (5 atoms): 13 s on 4 vCPUs (AMD EPYC).", "Our DFT code, r²SCAN single point, 5 runs (5 atoms): from 8 s (256 k-points, light settings) to 14 s (256 k-points, spin-polarised, light settings) on 4 vCPUs (AMD EPYC), summing to 59 s.", "Our DFT code, r²SCAN relaxation, 2 runs (5 atoms, 5 steps): 18 s (400 k-points) and 27 s (800 k-points) on 4 vCPUs (AMD EPYC).", "Our DFT code, r²SCAN single point with band energies (5 atoms, 400 k-points, bands at 184 k-points): 19 s on 4 vCPUs (AMD EPYC).", "Our DFT code, r²SCAN single point with density of states (5 atoms, 147 k-points, 1,176-point k-mesh for the density of states): 14 s on 4 vCPUs (AMD EPYC).", "Our DFT code, r²SCAN+SOC single point with density of states (5 atoms, 147 k-points, 1,176-point k-mesh for the density of states): 12 s on 16 vCPUs (AMD EPYC).", "Together these used 13 vCPU-minutes."]}}